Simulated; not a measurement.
{"formula": "TiFePd4", "space_group": "Cmmm", "property": "magnetic moments under pressure", "method": {"name": "r²SCAN, from cells of slightly less and more volume with the shape and atoms relaxed, at 0 K", "program": "dft", "known_error": "In our tests of r²SCAN on three strongly magnetic metals, the net moment's fall with pressure was within 12% of the measured one in two of them, but three times too small in YFe₂, and in 29 crystals whose d ln m/d ln V was 1 or more, another meta-GGA found no magnetic order in half, and typically differed by a factor of two in the rest."}, "notes": ["The remaining notes are on the crystal's structure and ground state.", "r²SCAN puts the magnetic metals Cr, Fe and Co too low in energy beside many of their compounds, so one that has been made can seem unstable, most of all where that element is among its competing phases.", "r²SCAN can give a metal moments that are too large, or that the real one lacks, and can choose the wrong order."], "structure": {"cell": {"a": 3.899, "b": 11.39, "c": 3.935}, "sites": [["Ti", "2a", 0, 0, 0], ["Fe", "2c", 0.5, 0, 0.5], ["Pd", "4i", 0, 0.3429, 0], ["Pd", "4j", 0, 0.1598, 0.5]], "relaxed_in": "r²SCAN", "starting_structure": "a calculated one from the Alexandria database"}, "values": {"log_moment_slope_with_log_volume": 0.39, "hydrostatic_bulk_modulus_GPa": 172}, "ground_state": {"method": "r²SCAN", "program": "dft", "energy_above_hull_meV_per_atom": 73, "magnetic_order": "ferromagnetic"}, "notes_on_the_results": {"notes": ["With 2% less and more volume (steps of 0.02 in ln V), and the shape and atoms relaxed, in the same magnetic order, the pressure changes by +3.62 and −3.26 GPa, which is a bulk modulus of 172 GPa. Each 1% of volume changes a by 0.33%, b by 0.31% and c by 0.36%.", "The integral of the spin density's size, which is 0.75 μB per atom, changes by −0.82% when squeezed and by +0.75% when stretched, so d ln m/d ln V is 0.39. The net moment changes by −0.026 and +0.022 μB per formula unit."]}, "run_times": {"this_property": ["r²SCAN relaxation in a fixed cell, 6 runs (6 atoms, 972 k-points, spin-polarised): from 24 s to 52 s (both of those: 3 steps) on 16 vCPUs (Intel Xeon), summing to 3.5 min."]}}